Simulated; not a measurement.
{"formula": "V2MnGa", "space_group": "Immm", "property": "magnetic moments under pressure", "method": {"name": "r²SCAN, from cells of slightly less and more volume with the shape and atoms relaxed, at 0 K", "program": "dft", "known_error": "In our tests of r²SCAN on three strongly magnetic metals, the net moment's fall with pressure was within 12% of the measured one in two of them, but three times too small in YFe₂, and in 29 crystals whose d ln m/d ln V was 1 or more, another meta-GGA found no magnetic order in half, and typically differed by a factor of two in the rest."}, "notes": ["r²SCAN can give V, Cr or Mn moments that are too large, or that the real metal lacks, and may then make it far too soft. In one test, on ten metals in which a third or more of the atoms were of those elements and had at least 1 μB, three bulk moduli were 24 to 43% below the measured ones, and the rest within 18%.", "The remaining notes are on the crystal's structure and ground state.", "r²SCAN can give a metal moments that are too large, or that the real one lacks, and can choose the wrong order.", "r²SCAN's large moments on V made several metals' volumes over 5% too large in our tests."], "structure": {"cell": {"a": 3.18, "b": 4.133, "c": 8.375}, "sites": [["V", "4i", 0, 0, 0.2425], ["Mn", "2b", 0, 0.5, 0.5], ["Ga", "2d", 0.5, 0, 0.5]], "relaxed_in": "r²SCAN", "starting_structure": "a calculated one from the Alexandria database"}, "values": {"log_moment_slope_with_log_volume": 2.03, "hydrostatic_bulk_modulus_GPa": 101}, "ground_state": {"method": "r²SCAN", "program": "dft", "energy_above_hull_meV_per_atom": 41, "magnetic_order": "antiferromagnetic"}, "notes_on_the_results": {"notes": ["With 2% less and more volume (steps of 0.02 in ln V), and the shape and atoms relaxed, in the same magnetic order, the pressure changes by +2.09 and −1.94 GPa, which is a bulk modulus of 101 GPa. Each 1% of volume changes a by 0.48%, b by 0.24% and c by 0.28%.", "The integral of the spin density's size, which is 1.69 μB per atom, changes by −4.21% when squeezed and by +3.93% when stretched, so d ln m/d ln V is 2.03."]}, "run_times": {"this_property": ["r²SCAN relaxation in a fixed cell, 8 runs (8 atoms, 780 k-points, spin-polarised): from 11 s to 20 s (both of those: 3 steps) on 16 vCPUs, summing to 2.0 min."]}}